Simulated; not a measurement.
{"material": "HfNi₂Ga on O-terminated diamond(001)", "family": "contacts to diamond", "design": {"semiconductor": "diamond", "face": "(001)", "contact": "HfNi2Ga", "termination": "O"}, "name": "HfNi₂Ga on O-terminated diamond(001)", "semiconductor": "diamond", "semiconductor_face": "(001)", "contact": "HfNi2Ga", "contact_structure": "relaxed from COD 1523077", "contact_space_group": "Fm-3m", "spin": "none, so any magnetic order is left out", "terminating_element": "O", "segregated_element": null, "method": "Periodic cells of alternating semiconductor and contact, each with two interfaces and its own orientation of the contact, which takes the strain. The learned potential PET-MAD chose each cell's endings and arrangement. Our DFT code then relaxed all but the semiconductor's middle in r²SCAN (PAW, 480 eV). A barrier joins r²SCAN's Fermi level to the bulk's HSE06 band edges through the electrostatic potential in that middle, with spin–orbit coupling in the valence edge. It and the interface energy are means of the cell's two interfaces. The interface energy is against the bulk semiconductor and the strained contact, whose strain energy is the learned potential's, at the chemical potentials given, which are in the middle of any range that is left free, and against the pure element for any added atoms. That with no reservoir has each cell at the potentials that favour it least, of those that the two crystals allow. A relaxation has settled once its forces are under 0.12 eV/Å and the next step promises under 0.03 eV, or once they are under 0.35 eV/Å and two steps have gained under 0.03 eV.", "check_against_measurements": {"summary": "This method failed its comparison with measurements on such contacts. Against published hole barriers of 38 contacts on bare or terminated diamond, it was 0.62 eV off (root mean square), and 0.31 eV too high on average. The difference between two contacts or terminations was 0.66 eV off, which ties with the 0.67 eV of predicting none. Compounds and interface energies are unchecked. That comparison came before terminated faces were made to keep their order, and a rerun of most of those cases was no better. The calculated gap is 5.30 eV, against a measured 5.47 (as quoted by Baumann and Nemanich, Journal of Applied Physics 83, 2072, 1998). So these values are this method's, and aren't known to be a real contact's.", "properties": {}}, "notes": ["with one cell, the barrier is that of the arrangement found, and another search could give a different one", "the interface energy includes the added atoms' binding, against their own gas or crystal, so it can be negative", "every interface is clean and at 0 K; the search lets the outer 3 to 4 Å of each crystal mix, which for a reactive metal can take up most or all of the contact, as that may be only 11 Å thick", "the search is short and can miss the lowest arrangement, and the barriers have no image lowering or band bending", "the k-mesh is shifted to leave out the zone's centre, so states at a band's very edge aren't sampled; a negative barrier means that the Fermi level lies in the band, and its size is rough", "VASP supplied the band edges' small steps from the k-mesh to the true extrema, and the spin–orbit shift", "each face has one terminating atom for each of its outer atoms, and the search favoured arrangements that keep that layer on it under the contact"], "electron_barrier_eV": 2.96, "hole_barrier_eV": 2.34, "hse06_band_gap_eV": 5.3, "interface_energy_J_per_m2": -3.66, "interface_energy_with_no_reservoir_J_per_m2": -3.28, "values_are": "means over the cells", "cells_without_a_result": 0, "barrier_standard_error_eV": 0.52, "barrier_standard_error_is": "from the 0.52 eV by which such a contact's cells usually scatter", "chemical_potentials_against_the_elements_eV": {"C": 0.0, "Hf": -0.74, "Ni": -0.37, "Ga": -0.74}, "cells": [{"contact_face": "(100)", "contact_strains_percent": [-6.5, -6.5], "area_angstrom2": 31.7, "formula": "C90Ga10Hf10Ni16O10", "electron_barrier_eV": 2.96, "hole_barrier_eV": 2.34, "interface_energy_J_per_m2": -3.66, "k_mesh": [6, 6, 1], "largest_force_eV_per_angstrom": 0.334, "relaxation_settled": true, "thickest_mixed_layer_angstrom": 0.0, "contact_atoms": 36, "contact_atoms_over_3.6_angstrom_from_the_semiconductors": 31, "structure_from_the_learned_potential": {"lattice_angstrom": [[2.518, 5.035, 0.0], [-5.035, 2.518, 0.0], [-1.623, -0.788, 35.033]], "species": ["Ga", "Hf", "Hf", "Ga", "Ni", "Ni", "Ni", "Ni", "Ga", "Ga", "Hf", "Hf", "O", "O", "O", "O", "O", "C", "C", "C", "C", "C", "C", "C", "C", "C", "C", "C", "C", "C", "C", "C", "C", "C", "C", "C", "C", "C", "C", "C", "C", "C", "C", "C", "C", "C", "C", "C", "C", "C", "C", "C", "C", "C", "C", "C", "C", "C", "C", "C", "C", "C", "C", "C", "C", "C", "C", "C", "C", "C", "C", "C", "C", "C", "C", "C", "C", "C", "C", "C", "C", "C", "C", "C", "C", "C", "C", "C", "C", "C", "C", "C", "C", "C", "C", "C", "C", "C", "C", "C", "C", "C", "C", "C", "C", "C", "C", "O", "O", "O", "O", "O", "Hf", "Hf", "Ga", "Ga", "Ni", "Ni", "Ni", "Ni", "Hf", "Hf", "Ga", "Ga", "Ni", "Ni", "Ni", "Ni", "Ga", "Ga", "Hf", "Hf", "Ni", "Ni", "Ni", "Ni"], "cartesian_positions_angstrom": [[-1.556, 1.697, -13.564], [-0.258, 4.198, -13.554], [-4.081, 2.958, -13.546], [-2.796, 5.466, -13.421], [-2.156, 3.577, -11.829], [-0.887, 6.11, -11.805], [1.605, 4.959, -11.743], [0.266, 2.246, -11.744], [-0.352, 4.246, -10.607], [-3.887, 2.879, -10.508], [-2.952, 5.581, -9.911], [-1.233, 1.507, -9.476], [-4.982, 2.508, -8.494], [0.279, 2.555, -8.472], [-2.437, 2.536, -8.32], [0.29, 5.064, -8.257], [-2.258, 4.999, -8.205], [-4.587, 2.504, -7.123], [0.522, 2.527, -7.106], [-2.942, 2.513, -7.067], [0.039, 5.043, -7.051], [-2.862, 5.035, -6.999], [0.097, 1.265, -6.281], [0.057, 3.771, -6.282], [-0.068, 6.293, -6.245], [-2.512, 6.304, -6.219], [-2.59, 3.762, -6.198], [-1.243, 1.278, -5.412], [-1.256, 3.752, -5.387], [1.276, 3.837, -5.317], [-1.276, 6.254, -5.31], [-3.776, 3.768, -5.272], [-1.255, 2.514, -4.483], [1.265, 5.062, -4.46], [-1.258, 5.019, -4.452], [1.257, 2.53, -4.432], [-3.786, 2.504, -4.424], [0.0, 5.036, -3.561], [-2.518, 2.518, -3.561], [-2.518, 5.036, -3.561], [0.0, 0.0, -3.561], [0.0, 2.518, -3.561], [0.0, 6.294, -2.67], [-2.518, 3.777, -2.67], [-2.518, 6.294, -2.67], [0.0, 1.259, -2.67], [0.0, 3.777, -2.67], [1.259, 3.777, -1.78], [-1.259, 1.259, -1.78], [-1.259, 3.777, -1.78], [-1.259, 6.294, -1.78], [-3.777, 3.777, -1.78], [1.259, 5.036, -0.89], [-1.259, 2.518, -0.89], [-1.259, 5.036, -0.89], [-3.777, 2.518, -0.89], [1.259, 2.518, -0.89], [-2.518, 5.036, 0.0], [0.0, 0.0, 0.0], [0.0, 2.518, 0.0], [0.0, 5.036, 0.0], [-2.518, 2.518, 0.0], [-2.518, 6.294, 0.89], [0.0, 1.259, 0.89], [0.0, 3.777, 0.89], [-2.518, 1.259, 0.89], [-2.518, 3.777, 0.89], [-1.259, 3.777, 1.78], [-1.259, 6.294, 1.78], [-3.777, 3.777, 1.78], [1.259, 3.777, 1.78], [-1.259, 1.259, 1.78], [-1.259, 5.036, 2.67], [-3.777, 2.518, 2.67], [1.259, 2.518, 2.67], [1.259, 5.036, 2.67], [-1.259, 2.518, 2.67], [0.0, 2.518, 3.561], [0.0, 5.036, 3.561], [-2.518, 2.518, 3.561], [-2.518, 5.036, 3.561], [0.0, 0.0, 3.561], [-0.006, 3.772, 4.439], [-2.52, 1.264, 4.44], [-2.52, 6.293, 4.455], [-0.003, 1.252, 4.456], [-2.524, 3.784, 4.452], [-1.263, 3.788, 5.318], [-1.27, 1.247, 5.319], [-1.253, 6.323, 5.345], [1.249, 3.749, 5.335], [-3.777, 3.772, 5.374], [-1.264, 2.525, 6.166], [1.241, 4.974, 6.191], [-1.244, 5.09, 6.2], [-3.769, 2.536, 6.294], [1.242, 2.498, 6.282], [0.002, 5.032, 7.1], [-0.082, 2.509, 7.118], [2.451, 5.026, 7.139], [-2.44, 2.529, 7.151], [-2.457, 5.029, 7.16], [-0.45, 1.237, 7.931], [-0.402, 3.776, 7.936], [-2.507, 6.294, 7.952], [-2.093, 1.25, 7.949], [-2.053, 3.794, 8.009], [0.009, 1.21, 9.195], [-2.479, 6.295, 9.203], [0.083, 3.759, 9.243], [-2.506, 1.311, 9.238], [-2.364, 3.883, 9.384], [1.025, 2.278, 10.41], [-0.842, 5.152, 10.492], [1.798, 4.876, 11.811], [-1.894, 2.77, 11.861], [-2.38, 5.226, 12.655], [0.208, 3.324, 12.732], [-3.98, 3.395, 12.831], [-0.086, 5.905, 12.91], [1.812, 4.712, 14.663], [-1.855, 3.378, 14.681], [0.668, 2.158, 14.945], [-0.707, 5.942, 15.143], [-2.558, 5.297, 16.487], [-1.244, 1.533, 16.48], [0.003, 4.028, 16.514], [-3.797, 2.816, 16.487], [1.874, 4.674, 18.144], [-1.9, 3.419, 18.138], [-0.645, 5.943, 18.183], [0.62, 2.151, 18.171], [-3.799, 2.813, 19.849], [-0.008, 4.025, 19.821], [-1.252, 1.538, 19.824], [-2.556, 5.302, 19.842]]}, "structure_relaxed_in_r2scan": {"lattice_angstrom": [[2.518, 5.035, 0.0], [-5.035, 2.518, 0.0], [-1.605, -0.422, 35.232]], "species": ["Ga", "Hf", "Hf", "Ga", "Ni", "Ni", "Ni", "Ni", "Ga", "Ga", "Hf", "Hf", "O", "O", "O", "O", "O", "C", "C", "C", "C", "C", "C", "C", "C", "C", "C", "C", "C", "C", "C", "C", "C", "C", "C", "C", "C", "C", "C", "C", "C", "C", "C", "C", "C", "C", "C", "C", "C", "C", "C", "C", "C", "C", "C", "C", "C", "C", "C", "C", "C", "C", "C", "C", "C", "C", "C", "C", "C", "C", "C", "C", "C", "C", "C", "C", "C", "C", "C", "C", "C", "C", "C", "C", "C", "C", "C", "C", "C", "C", "C", "C", "C", "C", "C", "C", "C", "C", "C", "C", "C", "C", "C", "C", "C", "C", "C", "O", "O", "O", "O", "O", "Hf", "Hf", "Ga", "Ga", "Ni", "Ni", "Ni", "Ni", "Hf", "Hf", "Ga", "Ga", "Ni", "Ni", "Ni", "Ni", "Ga", "Ga", "Hf", "Hf", "Ni", "Ni", "Ni", "Ni"], "cartesian_positions_angstrom": [[-1.489, 1.544, -13.605], [-0.203, 4.044, -13.633], [-4.012, 2.809, -13.655], [-2.736, 5.315, -13.429], [-2.085, 3.339, -11.859], [-0.822, 6.018, -11.849], [1.674, 4.821, -11.804], [0.29, 2.091, -11.804], [-0.285, 4.125, -10.627], [-3.853, 2.743, -10.448], [-2.882, 5.378, -10.029], [-1.204, 1.456, -9.494], [-4.984, 2.527, -8.47], [0.227, 2.551, -8.465], [-2.423, 2.51, -8.325], [0.273, 5.053, -8.251], [-2.282, 4.997, -8.22], [-4.6, 2.517, -7.13], [0.499, 2.536, -7.115], [-2.928, 2.509, -7.076], [0.032, 5.04, -7.049], [-2.868, 5.038, -7.017], [0.096, 1.269, -6.286], [0.043, 3.772, -6.269], [-0.06, 6.294, -6.24], [-2.51, 6.306, -6.229], [-2.593, 3.766, -6.21], [-1.238, 1.278, -5.408], [-1.271, 3.746, -5.389], [1.277, 3.84, -5.321], [-1.275, 6.25, -5.31], [-3.779, 3.772, -5.275], [-1.253, 2.511, -4.482], [1.263, 5.065, -4.458], [-1.261, 5.01, -4.456], [1.258, 2.533, -4.434], [-3.784, 2.505, -4.427], [0.0, 5.036, -3.561], [-2.518, 2.518, -3.561], [-2.518, 5.036, -3.561], [0.0, 0.0, -3.561], [0.0, 2.518, -3.561], [0.0, 6.294, -2.67], [-2.518, 3.777, -2.67], [-2.518, 6.294, -2.67], [0.0, 1.259, -2.67], [0.0, 3.777, -2.67], [1.259, 3.777, -1.78], [-1.259, 1.259, -1.78], [-1.259, 3.777, -1.78], [-1.259, 6.294, -1.78], [-3.777, 3.777, -1.78], [1.259, 5.036, -0.89], [-1.259, 2.518, -0.89], [-1.259, 5.036, -0.89], [-3.777, 2.518, -0.89], [1.259, 2.518, -0.89], [-2.518, 5.036, 0.0], [0.0, 0.0, 0.0], [0.0, 2.518, 0.0], [0.0, 5.036, 0.0], [-2.518, 2.518, 0.0], [-2.518, 6.294, 0.89], [0.0, 1.259, 0.89], [0.0, 3.777, 0.89], [-2.518, 1.259, 0.89], [-2.518, 3.777, 0.89], [-1.259, 3.777, 1.78], [-1.259, 6.294, 1.78], [-3.777, 3.777, 1.78], [1.259, 3.777, 1.78], [-1.259, 1.259, 1.78], [-1.259, 5.036, 2.67], [-3.777, 2.518, 2.67], [1.259, 2.518, 2.67], [1.259, 5.036, 2.67], [-1.259, 2.518, 2.67], [0.0, 2.518, 3.561], [0.0, 5.036, 3.561], [-2.518, 2.518, 3.561], [-2.518, 5.036, 3.561], [0.0, 0.0, 3.561], [0.002, 3.771, 4.441], [-2.521, 1.262, 4.446], [-2.519, 6.294, 4.455], [0.0, 1.253, 4.458], [-2.513, 3.784, 4.456], [-1.25, 3.79, 5.322], [-1.271, 1.245, 5.322], [-1.256, 6.32, 5.35], [1.256, 3.744, 5.343], [-3.771, 3.777, 5.373], [-1.264, 2.526, 6.171], [1.243, 4.977, 6.197], [-1.24, 5.083, 6.209], [-3.763, 2.537, 6.291], [1.256, 2.494, 6.288], [0.008, 5.028, 7.121], [-0.07, 2.513, 7.112], [2.456, 5.026, 7.121], [-2.441, 2.526, 7.171], [-2.459, 5.03, 7.163], [-0.416, 1.241, 7.923], [-0.374, 3.761, 7.952], [-2.465, 6.303, 7.949], [-2.084, 1.249, 7.975], [-2.059, 3.797, 8.024], [0.043, 1.197, 9.168], [-2.236, 6.335, 9.16], [0.135, 3.734, 9.242], [-2.406, 1.281, 9.279], [-2.389, 3.898, 9.383], [0.92, 2.16, 10.576], [-0.893, 5.109, 10.473], [1.85, 4.936, 11.76], [-1.774, 2.653, 11.838], [-2.508, 5.261, 12.637], [0.224, 3.466, 12.702], [-3.827, 3.23, 12.884], [-0.154, 5.865, 12.879], [1.827, 4.915, 14.605], [-1.716, 3.644, 14.614], [0.761, 2.321, 14.812], [-0.637, 6.241, 15.097], [-2.517, 5.523, 16.441], [-1.142, 1.792, 16.447], [0.083, 4.221, 16.482], [-3.752, 3.081, 16.454], [1.955, 4.904, 18.153], [-1.833, 3.646, 18.126], [-0.568, 6.164, 18.156], [0.689, 2.389, 18.227], [-3.691, 2.996, 19.893], [0.045, 4.29, 19.881], [-1.217, 1.751, 19.882], [-2.427, 5.519, 19.89]]}}], "notes_on_the_results": {"notes": ["the search could add or remove atoms at the chemical potentials given, as if from a reservoir, and the interface energy includes what that gained; had the two crystals been their only source, with pure elements left over, the same cells would give −3.28 J/m², or less if those elements reacted in turn"]}, "run_times": ["structure search with the learned potential PET-MAD (136 atoms): 1,658 s on 16 vCPUs (AMD EPYC).", "r²SCAN relaxation in our DFT code (136 atoms): 170 s on 16 vCPUs (AMD EPYC).", "r²SCAN single point in our DFT code (136 atoms): 664 s on 16 vCPUs (AMD EPYC)."]}